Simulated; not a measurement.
{"formula": "CsSbSe2", "space_group": "P2_1/c", "property": "relaxed structure and ground state", "method": {"name": "PBE", "program": "VASP 6.6.1", "in_general": "The crystal is relaxed with density functional theory in VASP, a plane-wave PAW code, using PBE, a GGA functional, with spin. DFT starts from a learned potential's guess (PET-MAD or PET-OMat) where that lies near the starting structure, and from the starting structure too where the guess goes far. A few collinear magnetic orders are tried wherever a moment survives, and the relaxation keeps the starting symmetry unless such an order lowers it. All this is at 0 K, for perfectly ordered crystals, without zero-point energy, spin–orbit coupling, a Hubbard U or long-range dispersion forces. VASP gives the energies, forces and stresses, and our own optimiser moves the atoms and the cell, with the stress corrected for the finite cutoff."}, "values": {"volume_Å3_per_atom": 38.24, "density_g_per_cm3": 4.48, "formation_energy_eV_per_atom": -0.721, "band_gap_eV": 1.15, "least_direct_gap_eV": 1.32, "magnetic_order": "none"}, "structure": {"cell": {"a": 8.046, "b": 10.271, "c": 7.584, "beta": 102.52}, "sites": [["Cs", "4e", 0.154, 0.5629, 0.2861], ["Sb", "4e", 0.4105, 0.1646, 0.3643], ["Se", "4e", 0.1881, 0.2481, 0.5438], ["Se", "4e", 0.3233, 0.5751, 0.8027]], "relaxed_in": "PBE", "starting_structure": "a measured one from the Crystallography Open Database", "before_relaxation": {"space_group": "P2_1/c", "cell": {"a": 15.47, "b": 10.161, "c": 7.422, "beta": 102.07}, "sites": [["Cs", "4e", 0.1638, 0.061, 0.2057], ["Cs", "4e", 0.3268, 0.5705, 0.2808], ["Sb", "4e", 0.0443, 0.6689, 0.1373], ["Sb", "4e", 0.4498, 0.1643, 0.3532], ["Se", "4e", 0.0854, 0.0627, 0.7108], ["Se", "4e", 0.1523, 0.7426, 0.9416], ["Se", "4e", 0.3315, 0.2482, 0.0303], ["Se", "4e", 0.4061, 0.5771, 0.8084]]}}, "measured": ["Measured at an unlisted temperature: a = 15.470 Å, b = 10.161 Å, c = 7.422 Å and β = 102.07° (Doklady Akademii Nauk SSSR 252, 872, 1980; COD 1540205). The relaxed volume is 7.3% larger. The relaxed crystal is more symmetric than the measured one: its cell's shape differs by strains of up to 1.6%, and its atoms are displaced by up to 0.20 Å. The measured crystal has twice as many atoms in its primitive cell."], "notes_on_the_results": {"notes": ["Relaxed CsSbSe₂: space group P2_1/c, 16 atoms in the primitive cell, 38.24 Å³ per atom, 4.48 g/cm³", "The crystal began in space group P2_1/c with 32 atoms in the primitive cell, and ended within 0.03 Å of this higher symmetry.", "Neighbours: Cs has 8 Se at 3.72 to 4.18 Å and 1 Sb at 4.05 Å [1 more Se at 4.62 Å]. Sb has 4 Se at 2.58 to 3.08 Å [SbSe₄, with angles of 88 to 175°]. Se1 has 2 Sb at 2.62 and 2.83 Å (100° apart) and 4 Cs at 3.72 to 3.81 Å. Se2 has 2 Sb at 2.58 and 3.08 Å (91° apart) and 4 Cs at 3.86 to 4.18 Å.", "DFT ends in this structure both from the starting structure and from a learned potential's guess.", "Formation energy: −0.721 eV per atom, from bcc Cs (space group Im-3m), rhombohedral Sb (space group R-3m) and trigonal Se (space group P3_121).", "Magnetism: no moments survive from a start with parallel spins.", "Band gap (PBE): 1.15 eV, indirect, from a point near k = (0.07, 0, 0.38) to the zone-boundary point k = (0.5, 0, 0). The least direct gap is 1.32 eV, at the zone-boundary point k = (0.5, 0, 0). Here k is in the reciprocal axes of the conventional cell."]}, "run_times": {"this_calculation": ["The learned potential PET-MAD, first guess at the structure, which DFT may not use (32 atoms): 12 s on 4 vCPUs (AMD EPYC).", "VASP, PBE single point, 3 runs (spin-polarised, light settings): from 53 s (16 atoms, 8 k-points) to 3.9 min (32 atoms, 4 k-points) on 32 vCPUs, summing to 7.8 min.", "The learned potential PET-OMat, finite-difference Hessian to precondition DFT's relaxation, 6 runs: from 11 s to 14 s (both of those: 32 atoms) on 4 vCPUs (AMD EPYC), summing to 74 s.", "VASP, PBE relaxation, 6 runs: from 2.0 min (16 atoms, 8 k-points, 3 steps) to 24 min (32 atoms, 24 k-points, 3 steps) on 32 vCPUs, summing to 65 min.", "VASP, PBE single point with band energies (16 atoms, 16 k-points, bands at 101 k-points): 4.8 min on 32 vCPUs (Intel Xeon).", "Together these used 42 vCPU-hours."]}}